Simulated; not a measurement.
{"material": "P6/mmm YbSi₂(11-20) on P6₃/mmc Ti₃AlC₂(0001)", "family": "joints between two conductors", "design": {"substrate": "Ti3AlC2", "film": "YbSi2", "fit": 1}, "method": "One abrupt interface between two stoichiometric slabs in vacuum, at 0 K, with the film strained to the substrate. Each crystal was relaxed beforehand in r²SCAN+rVV10 in VASP. The learned potential PET-MAD ranked its faces and endings, and with D3 chose the arrangement, and but for a ferromagnet set the film's thinning and inner displacements and each slab's far face, which DFT holds as they are. r²SCAN+rVV10 in our DFT code (PAW, 480 eV, dipole correction) relaxed up to 6 Å on each side of the interface, and the same atoms of each slab alone, for up to three pairs of endings. The values are those of the pair with the highest work of separation less what its two cuts cost in the potential.", "check_against_measurements": {"summary": "The works were compared with published values for 30 pairs. The 6 pairs of solid elements, whose values rest on estimated surface energies, were 0.27 J/m² off (root mean square), but the 24 of a metal on a carbide, nitride or boride, mostly measured as liquid drops and then raised by 28% (the median by which the solid metals' calculated surface energies exceed their liquids' measured surface tensions), were 1.3 J/m² too high on average, and their differences hardly beat predicting none (1.15 against 1.26 J/m²). The work functions of 41 faces, nearly all of elements, were 0.31 eV off, and 0.11 eV too low on average. Works between other compounds, and the distance, are unchecked. About a fifth of the library was added after this comparison: most of its magnets, ordered alloys and semimetals, every crystal of over 24 atoms, and those with Pr, Nd or a noble gas.", "properties": {"work of separation": {"bar": "missed, with an error in a change of 1.18 J/m², against a bar of 0.45 and 1.44 for predicting no change", "least_change_taken_as_resolved": "1.45 J/m²"}, "contact potential": {"bar": "missed, with an error in a change of 0.41 eV, against a bar of 0.30 and 0.82 for predicting no change", "least_change_taken_as_resolved": "0.45 eV"}}}, "warnings": ["Nothing tests whether the two crystals would react, or whether this interface could be grown. Other faces, endings or oxygen contents can give very different values."], "substrate": {"formula": "Ti3AlC2", "space_group": "P6_3/mmc", "lattice_lengths_A": [3.067, 3.067, 18.604], "face": "(0001)", "cells_in_the_ending": 1, "outer_planes_before_relaxing": "Ti, C at 1.1 Å, Ti at 2.4 Å", "bare_work_function_eV": 4.81}, "film": {"formula": "YbSi2", "space_group": "P6/mmm", "lattice_lengths_A": [3.996, 3.996, 4.191], "face": "(11-20)", "cells_in_the_ending": 1, "outer_planes_before_relaxing": "YbSi₂, YbSi₂ at 2.0 Å", "bare_work_function_eV": 3.99}, "fit": "2 cells of YbSi₂(11-20) on 7 of Ti₃AlC₂(0001), with [1-10-1] along [5-4-10], in 57.0 Å² and 120 atoms; the film is strained by +1.5% and −3.2% in the plane and +0.1% along its normal", "values": {"work_of_separation_J_per_m2": 3.25, "shortest_distance_across_A": 2.48, "contact_potential_eV": -0.83}, "standard_errors": {}, "definitions": {"work_of_separation_J_per_m2": "The energy to part the interface into two relaxed slabs, with the film still strained.", "shortest_distance_across_A": "The shortest distance between an atom of the substrate and one of the film.", "contact_potential_eV": "The film's work function less the substrate's, on the bare faces that join."}, "search": ["the learned potential PET-MAD, with D3's dispersion, relaxed 32 placings of 2 pairs of endings, and has a work of separation of 3.26 J/m² for this one", "Ti₃AlC₂ ends, before relaxing and in one cell of its face, in Ti, C at 1.1 Å, Ti at 2.4 Å", "YbSi₂ ends, before relaxing and in one cell of its face, in YbSi₂, YbSi₂ at 2.0 Å", "the potential has no spin, and was given Ca in place of Yb"], "other_endings": [], "bonding": "shortest distance across 2.48 Å (Si–Ti, the film's atom first); contacts within 1.17 times their covalent radii and 0.7 Å of both atoms' shortest: Si–Ti 21.0 per nm² at 2.48–2.90 Å, Yb–Ti 10.5 per nm² at 2.95–3.35 Å", "structure": {"cell_A": [[-1.533, 7.968, 0.0], [-6.134, -5.312, 0.0], [0.0, 0.0, 43.2]], "symbols": "Al Ti C Ti C Ti Al Ti C Ti C Ti Al Ti C Ti C Ti Al Ti C Ti C Ti Al Ti C Ti C Ti Al Ti C Ti C Ti Al Ti C Ti C Ti Al Ti C Ti C Ti Al Ti C Ti C Ti Al Ti C Ti C Ti Al Ti C Ti C Ti Al Ti C Ti C Ti Al Ti C Ti C Ti Al Ti C Ti C Ti Yb Si Si Yb Si Si Yb Si Si Yb Si Si Yb Si Si Yb Si Si Yb Si Si Yb Si Si Yb Si Si Yb Si Si Yb Si Si Yb Si Si", "substrate_atoms": 84, "positions_from_the_learned_potential_A": [[-4.6, -2.66, 7.26], [-4.6, -0.89, 9.5], [-3.07, -1.77, 10.59], [-4.6, -2.66, 11.87], [-4.6, -0.89, 13.16], [-3.07, -1.77, 14.24], [-4.6, -2.66, 16.52], [-3.07, -1.77, 18.8], [-4.61, -0.88, 19.87], [-4.61, -2.65, 21.16], [-3.1, -1.76, 22.38], [-4.63, -0.86, 23.57], [-6.13, -0.0, 7.26], [-6.14, 1.77, 9.5], [-4.6, 0.88, 10.59], [-6.14, -0.0, 11.87], [-6.13, 1.77, 13.16], [-4.6, 0.89, 14.24], [-6.13, 0.0, 16.52], [-4.6, 0.89, 18.8], [-6.13, 1.77, 19.87], [-6.13, 0.01, 21.18], [-4.6, 0.9, 22.52], [-6.15, 1.78, 23.58], [-3.06, -0.0, 7.26], [-3.07, 1.77, 9.5], [-1.53, 0.88, 10.59], [-3.07, -0.0, 11.87], [-3.07, 1.77, 13.16], [-1.53, 0.89, 14.24], [-3.07, 0.0, 16.52], [-1.53, 0.89, 18.8], [-3.07, 1.77, 19.87], [-3.09, 0.01, 21.16], [-1.51, 0.87, 22.44], [-2.97, 1.81, 23.47], [-4.6, 2.65, 7.26], [-4.6, 4.43, 9.5], [-3.07, 3.54, 10.59], [-4.6, 2.66, 11.87], [-4.6, 4.43, 13.16], [-3.07, 3.54, 14.24], [-4.6, 2.66, 16.52], [-3.07, 3.54, 18.8], [-4.6, 4.42, 19.86], [-4.61, 2.64, 21.17], [-3.06, 3.53, 22.42], [-4.59, 4.45, 23.47], [-7.66, 2.65, 7.26], [-6.14, -3.54, 9.5], [-6.13, 3.54, 10.59], [-0.0, -0.0, 11.87], [-6.13, -3.54, 13.16], [-6.13, 3.54, 14.24], [0.0, 0.0, 16.52], [-6.13, 3.54, 18.8], [-6.13, -3.55, 19.86], [-7.66, 2.65, 21.18], [-6.12, 3.54, 22.43], [-6.1, -3.56, 23.56], [-1.53, 2.65, 7.26], [-1.53, 4.43, 9.5], [-6.13, -1.77, 10.59], [-1.54, 2.66, 11.87], [-1.53, 4.43, 13.16], [-6.13, -1.77, 14.24], [-1.53, 2.66, 16.52], [-6.13, -1.77, 18.8], [-1.53, 4.43, 19.87], [-1.51, 2.65, 21.14], [-6.13, -1.78, 22.46], [-1.55, 4.42, 23.5], [-3.06, 5.31, 7.26], [-1.53, -0.89, 9.5], [-1.53, 6.2, 10.59], [-3.07, 5.31, 11.87], [-1.53, -0.89, 13.16], [-1.53, 6.2, 14.24], [-3.07, 5.31, 16.52], [-1.53, 6.2, 18.8], [-1.54, -0.88, 19.87], [-3.06, 5.31, 21.14], [-1.54, 6.21, 22.47], [-1.63, -0.92, 23.47], [-3.06, 4.46, 35.94], [-1.91, 1.59, 35.91], [-6.52, 0.69, 35.91], [-4.21, 1.13, 33.86], [-6.9, -0.4, 33.87], [-1.54, 2.67, 33.87], [-3.07, 4.45, 31.81], [-1.91, 1.58, 31.82], [-6.52, 0.68, 31.82], [-4.2, 1.13, 29.82], [-6.9, -0.41, 29.81], [-1.54, 2.72, 29.82], [-3.06, 4.46, 27.61], [-1.86, 1.64, 27.8], [-6.5, 0.69, 27.8], [-4.11, 1.21, 26.13], [-6.5, -0.28, 25.62], [-1.42, 2.68, 25.6], [-5.36, -2.18, 35.94], [-5.74, 2.92, 35.91], [-2.69, -0.64, 35.91], [-0.38, -0.19, 33.86], [-3.06, -1.73, 33.87], [-5.37, 4.0, 33.87], [-5.37, -2.19, 31.81], [-5.75, 2.91, 31.82], [-2.68, -0.65, 31.82], [-0.4, -0.19, 29.82], [-3.06, -1.78, 29.82], [-5.36, 4.0, 29.81], [-5.36, -2.18, 27.8], [-5.76, 2.92, 27.8], [-2.73, -0.69, 27.81], [-0.48, -0.25, 26.14], [-3.16, -1.74, 25.62], [-5.74, 3.92, 25.64]], "relaxed_positions_A": [[-4.6, -2.66, 7.26], [-4.6, -0.89, 9.5], [-3.07, -1.77, 10.59], [-4.6, -2.66, 11.87], [-4.6, -0.89, 13.16], [-3.07, -1.77, 14.24], [-4.6, -2.66, 16.52], [-3.07, -1.77, 18.8], [-4.6, -0.89, 19.88], [-4.61, -2.65, 21.17], [-3.08, -1.76, 22.41], [-4.61, -0.87, 23.57], [-6.13, -0.0, 7.26], [-6.14, 1.77, 9.5], [-4.6, 0.88, 10.59], [-6.14, -0.0, 11.87], [-6.13, 1.77, 13.16], [-4.6, 0.89, 14.24], [-6.13, 0.0, 16.52], [-4.6, 0.89, 18.8], [-6.13, 1.76, 19.88], [-6.13, -0.0, 21.18], [-4.61, 0.89, 22.49], [-6.16, 1.77, 23.58], [-3.06, -0.0, 7.26], [-3.07, 1.77, 9.5], [-1.53, 0.88, 10.59], [-3.07, -0.0, 11.87], [-3.07, 1.77, 13.16], [-1.53, 0.89, 14.24], [-3.07, 0.0, 16.52], [-1.53, 0.89, 18.8], [-3.06, 1.77, 19.87], [-3.07, 0.0, 21.16], [-1.52, 0.88, 22.45], [-3.01, 1.78, 23.5], [-4.6, 2.65, 7.26], [-4.6, 4.43, 9.5], [-3.07, 3.54, 10.59], [-4.6, 2.66, 11.87], [-4.6, 4.43, 13.16], [-3.07, 3.54, 14.24], [-4.6, 2.66, 16.52], [-3.07, 3.54, 18.8], [-4.6, 4.42, 19.87], [-4.61, 2.64, 21.17], [-3.07, 3.53, 22.44], [-4.59, 4.44, 23.48], [-7.66, 2.65, 7.26], [-6.14, -3.54, 9.5], [-6.13, 3.54, 10.59], [-0.0, -0.0, 11.87], [-6.13, -3.54, 13.16], [-6.13, 3.54, 14.24], [0.0, 0.0, 16.52], [-6.13, 3.54, 18.8], [-6.13, -3.55, 19.88], [-7.66, 2.65, 21.17], [-6.12, 3.54, 22.44], [-6.12, -3.58, 23.57], [-1.53, 2.65, 7.26], [-1.53, 4.43, 9.5], [-6.13, -1.77, 10.59], [-1.54, 2.66, 11.87], [-1.53, 4.43, 13.16], [-6.13, -1.77, 14.24], [-1.53, 2.66, 16.52], [-6.13, -1.77, 18.8], [-1.53, 4.42, 19.88], [-1.52, 2.65, 21.16], [-6.13, -1.78, 22.49], [-1.55, 4.39, 23.51], [-3.06, 5.31, 7.26], [-1.53, -0.89, 9.5], [-1.53, 6.2, 10.59], [-3.07, 5.31, 11.87], [-1.53, -0.89, 13.16], [-1.53, 6.2, 14.24], [-3.07, 5.31, 16.52], [-1.53, 6.2, 18.8], [-1.53, -0.89, 19.87], [-3.07, 5.31, 21.15], [-1.54, 6.19, 22.45], [-1.58, -0.91, 23.49], [-3.05, 4.46, 35.84], [-1.9, 1.59, 35.81], [-6.51, 0.69, 35.82], [-4.2, 1.14, 33.76], [-6.89, -0.4, 33.77], [-1.53, 2.68, 33.77], [-3.06, 4.46, 31.72], [-1.9, 1.58, 31.73], [-6.5, 0.68, 31.73], [-4.2, 1.13, 29.74], [-6.89, -0.42, 29.75], [-1.52, 2.71, 29.76], [-3.06, 4.45, 27.63], [-1.85, 1.64, 27.76], [-6.52, 0.67, 27.76], [-4.11, 1.15, 26.16], [-6.51, -0.11, 25.55], [-1.5, 2.6, 25.58], [-5.35, -2.18, 35.84], [-5.73, 2.92, 35.81], [-2.67, -0.64, 35.82], [-0.37, -0.19, 33.76], [-3.05, -1.73, 33.77], [-5.36, 4.01, 33.77], [-5.36, -2.18, 31.72], [-5.74, 2.91, 31.73], [-2.67, -0.64, 31.73], [-0.37, -0.2, 29.73], [-3.07, -1.77, 29.76], [-5.37, 4.01, 29.75], [-5.37, -2.18, 27.71], [-5.72, 2.9, 27.77], [-2.73, -0.7, 27.76], [-0.46, -0.22, 26.17], [-3.16, -1.75, 25.62], [-5.74, 3.81, 25.6]], "largest_force_eV_per_A": 0.053}, "run_times": ["structure search with the learned potential PET-MAD and D3 (120 atoms): 152 s on 16 vCPUs (AMD EPYC).", "r²SCAN+rVV10 relaxation of a slab in our DFT code, 2 runs (36 to 120 atoms): 82 to 978 s each on 16 vCPUs (AMD EPYC).", "r²SCAN+rVV10 single point of a slab in our DFT code (120 atoms): 609 s on 60 vCPUs (AMD EPYC).", "r²SCAN+rVV10 relaxation of a slab in our DFT code (84 atoms): 62 s on 16 vCPUs (AMD EPYC).", "r²SCAN+rVV10 single point of a slab in our DFT code (84 atoms): 148 s on 16 vCPUs (AMD EPYC).", "r²SCAN+rVV10 single point of a slab in our DFT code (36 atoms): 101 s on 16 vCPUs (AMD EPYC)."]}